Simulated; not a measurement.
{"series": "Capture at the levels of Fe_i in β-Si₃N₄", "what_changes": "the charge", "about": "These values are gathered from the members' own records, and the series may have further members that aren't given here. A pair of members is compared in the methods that have both. The methods disagree on it if two put it in opposite orders, each by more than any stated margin, and it's otherwise too close to tell if one is within that margin. Signs are counted likewise. A percentage is null where the mean size is within the margin. Agreement between methods doesn't show that they're right.", "quantities": [{"quantity": "the level above the valence band, in eV", "methods_and_checks": ["DFT, in supercells of 120 to 224 sites, with the screened hybrid HSE06, r²SCAN with 1/ε∞ of exact exchange (DD-r²SCAN), the middle-range hybrid HISS and plain r²SCAN. Each has its own band edges and its own curves, along the line between the two charges' minima. A small v is a vacancy. HSE06's levels passed their lab check, missing 55 measured ones, mostly in Si, Ge and GaN, by 0.13 eV on average (10% of the gap), while HISS's and r²SCAN's failed it. HSE06's differences within a host missed by 0.14 eV, nearly their own mean size, its only three in oxides were about 0.4 eV too shallow, and no gate oxide or silicon nitride was checked."], "members": [{"member": "(+2/+1)", "HSE06": 1.45, "DD-r²SCAN": 2.09, "HISS": 1.88, "r²SCAN": 0.65}, {"member": "(+1/0)", "HSE06": 4.7, "DD-r²SCAN": 5.52, "HISS": 5.52, "r²SCAN": 3.63}, {"member": "(-2/-3)", "note": "Its own record has further notes. The search for starts, in HSE06 or r²SCAN, met a state well under its own lowest Fe_i(-3), at this charge or another, in which the host had rearranged further or another defect had formed. That state wasn't taken as a start.", "HSE06": 5.66, "DD-r²SCAN": 6.38, "HISS": 6.36, "r²SCAN": 4.85}], "agreement": {"margin": 0.03, "all methods": {"on_each_member's_sign": {"disagree": 0}, "on_each_pair's_order": {"disagree": 0}}, "DD-r²SCAN against HSE06": {"on_each_member's_sign": {"disagree": 0}, "on_each_pair's_order": {"disagree": 0}, "mean_difference": 0.727, "mean_absolute_difference_as_percent_of_the_mean_size": 18.5, "mean_absolute_difference_in_changes_between_members_as_percent_of_their_mean_size": 4.3}, "HISS against HSE06": {"on_each_member's_sign": {"disagree": 0}, "on_each_pair's_order": {"disagree": 0}, "mean_difference": 0.65, "mean_absolute_difference_as_percent_of_the_mean_size": 16.5, "mean_absolute_difference_in_changes_between_members_as_percent_of_their_mean_size": 9.3}, "r²SCAN against HSE06": {"on_each_member's_sign": {"disagree": 0}, "on_each_pair's_order": {"disagree": 0}, "mean_difference": -0.893, "mean_absolute_difference_as_percent_of_the_mean_size": 22.7, "mean_absolute_difference_in_changes_between_members_as_percent_of_their_mean_size": 6.4}}}, {"quantity": "the mean of the two charges' relaxation energies, in eV", "methods_and_checks": ["DFT, in supercells of 120 to 224 sites, with the screened hybrid HSE06, r²SCAN with 1/ε∞ of exact exchange (DD-r²SCAN), the middle-range hybrid HISS and plain r²SCAN. Each has its own band edges and its own curves, along the line between the two charges' minima. A small v is a vacancy. These missed their lab check: 20 in HSE06, mostly in GaN, were too large by 0.17 eV on average (53% of their mean), as an offset and not a factor, though changes within a host were good to 28%."], "members": [{"member": "(+2/+1)", "HSE06": 0.6, "DD-r²SCAN": 0.62, "HISS": 0.64, "r²SCAN": 0.56}, {"member": "(+1/0)", "HSE06": 0.52, "DD-r²SCAN": 0.55, "HISS": 0.56, "r²SCAN": 0.5}, {"member": "(-2/-3)", "note": "Its own record has further notes.", "HSE06": 0.9, "DD-r²SCAN": 0.86, "HISS": 0.87, "r²SCAN": 0.95}], "agreement": {"margin": 0.03, "all methods": {"on_each_member's_sign": {"disagree": 0}, "on_each_pair's_order": {"disagree": 0}}, "DD-r²SCAN against HSE06": {"on_each_member's_sign": {"disagree": 0}, "on_each_pair's_order": {"disagree": 0}, "mean_difference": 0.00333, "mean_absolute_difference_as_percent_of_the_mean_size": 4.5, "mean_absolute_difference_in_changes_between_members_as_percent_of_their_mean_size": 18.4}, "HISS against HSE06": {"on_each_member's_sign": {"disagree": 0}, "on_each_pair's_order": {"disagree": 0}, "mean_difference": 0.0167, "mean_absolute_difference_as_percent_of_the_mean_size": 5.4, "mean_absolute_difference_in_changes_between_members_as_percent_of_their_mean_size": 18.4}, "r²SCAN against HSE06": {"on_each_member's_sign": {"disagree": 0}, "on_each_pair's_order": {"disagree": 0}, "mean_difference": -0.00333, "mean_absolute_difference_as_percent_of_the_mean_size": 5.4, "mean_absolute_difference_in_changes_between_members_as_percent_of_their_mean_size": 23.7}}}, {"quantity": "the classical barrier to capturing an electron, in eV, where the level is in the gap and the curves give one under 2.5", "methods_and_checks": ["DFT, in supercells of 120 to 224 sites, with the screened hybrid HSE06, r²SCAN with 1/ε∞ of exact exchange (DD-r²SCAN), the middle-range hybrid HISS and plain r²SCAN. Each has its own band edges and its own curves, along the line between the two charges' minima. A small v is a vacancy. These missed their lab check: half of 16 in HSE06 were 0.12 to 2.3 eV where the measured activation energy is under 0.09, so a high one doesn't show that the real capture is slow."], "members": [{"member": "(+2/+1)", "note": "HSE06's is over 2.5."}, {"member": "(+1/0)"}, {"member": "(-2/-3)", "note": "Its own record has further notes. DD-r²SCAN's rests on an extended curve.", "DD-r²SCAN": 0.04}]}]}